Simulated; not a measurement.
{"material": "amorphous Ge₄₈Se₃₇Te₁₅", "family": "selector and phase-change alloys", "design": {"base": "Ge", "second": "Te", "second_percent": 15, "third": "Se", "third_percent": 37, "fourth": null, "fourth_percent": 0}, "nominal_atomic_percent": {"Ge": 48.0, "Se": 37.0, "Te": 15.0}, "method": "One cell of this glass, which learned potentials quenched from the melt and DFT then relaxed. One cell's values scatter about the glass's. The melts were cooled under a load, which was chosen to bring six trial glasses near their measured densities. So fast a quench leaves more disorder than a real glass has, and the composition may really crystallise or unmix. VASP then calculated the cells in r²SCAN+rVV10 at one k-point, without spin. A cell counts as relaxed if no force is over 0.15 eV/Å. A learned potential proposes how the ions follow a strain or a field, and directions in which it slides are pinned. That can leave one cell's modulus a fifth too high. The moduli are Voigt's averages, an upper bound. Neighbours are counted within 0.4 Å of the sum of their covalent radii but not across four-membered rings, and their means are over the atoms. The mean bond length averages each kind of bond's median. The formation energy is from the elements' crystals and molecules, whose runs had their own cutoff and k-meshes, with no correction. The electrons' responses are plain r²SCAN's. The spectrum is of independent electrons on a finer mesh, with the empty bands raised by HSE06's shift. Tauc's line is fitted where α is 100,000 to 400,000 per cm. The index is at 1550 nm, from that spectrum alone. The index leaves out the defects' absorption, below the Tauc gap or under 0.25 eV in r²SCAN. A nearly gapless cell's index can be a fifth from the others'.", "check_against_measurements": {"summary": "Against measurements on chalcogenide films and glasses, this method's mean error, and its root-mean-square error in a change, were: density 3% low and 4% (32 cases, and 1 with no value); Young's modulus 14% low and 20% (32 cases); index 7% high and 11% (18 cases); dielectric constant κ 4% high and 24% (8 cases, and 2 with no value); Tauc gap 22% low and 29% (27 cases). Over amorphous materials of all sorts, they were 1% high and 2% for 50 bond lengths, and 1% high and 13% for 53 coordination numbers. Between like materials the Tauc gap did no better than predicting no change. There were too few cases to judge dielectric constant κ. No formation energy or thermal conductivity was compared.", "properties": {"density": {"bar": "met", "least_change_taken_as_resolved": "10%"}, "Young's modulus": {"bar": "missed, with an error in a change of 20%, against a bar of 13% and 44% for predicting no change", "least_change_taken_as_resolved": "22%"}, "refractive index": {"bar": "missed, with an error in a change of 11%, against a bar of 3.5% and 22% for predicting no change", "least_change_taken_as_resolved": "13%"}, "mean bond length": {"bar": "missed, with an error in a change of 2.7% among films, against a bar of 2% and 22% for predicting no change", "least_change_taken_as_resolved": "4%"}, "mean coordination number": {"bar": "missed, with an error in a change of 13% (15% among films), against a bar of 10% and 69% for predicting no change", "least_change_taken_as_resolved": "17%"}}, "failed": {"Tauc gap, between like materials": "an error in a change of 29%, against a bar of 9% and 24% for predicting no change"}}, "doubts": ["Its gap in r²SCAN is under 0.25 eV on the spectrum's finer mesh, and defect levels often inflate such a cell's ε∞, which here is 14.6."], "atoms_in_the_cell": {"Ge": 48, "Se": 37, "Te": 15}, "density_g_per_cm3": 5.098, "youngs_modulus_gpa": 31.637, "mean_coordination": 3.02, "mean_bond_length_angstrom": 2.561, "formation_energy_ev_per_atom": -0.082, "static_dielectric_constant": 25.606, "refractive_index": 3.912, "tauc_gap_ev": 0.596, "bulk_modulus_gpa": 24.501, "shear_modulus_gpa": 12.312, "electronic_dielectric_constant": 14.551, "hse06_gap_between_levels_at_gamma_ev": 0.565, "failures": [], "structure_from_the_learned_potential": {"cubic_cell_side_angstrom": 13.949, "positions_angstrom": {"Ge": [[3.262, 3.784, 8.586], [9.816, 2.831, 2.052], [11.112, 13.912, 3.984], [6.859, 11.903, 8.09], [10.88, 7.688, 2.595], [3.656, 6.482, 3.099], [12.694, 3.541, 3.899], [7.6, 2.87, 11.469], [7.864, 5.897, 6.037], [8.449, 6.285, 13.396], [8.336, 10.046, 2.825], [3.703, 12.85, 8.346], [11.454, 1.106, 9.62], [7.831, 13.848, 1.58], [0.744, 13.354, 4.746], [7.283, 13.308, 13.168], [6.764, 8.547, 9.957], [13.512, 2.227, 6.529], [2.57, 9.854, 0.659], [4.407, 1.227, 2.603], [7.235, 3.891, 9.053], [9.196, 13.162, 11.593], [13.2, 13.163, 1.229], [1.705, 0.148, 0.124], [13.596, 5.212, 11.002], [1.175, 9.722, 8.178], [0.246, 7.056, 5.176], [12.029, 12.542, 9.963], [3.645, 2.603, 4.57], [11.754, 5.744, 0.541], [8.915, 12.944, 9.027], [7.562, 9.753, 13.099], [4.863, 9.523, 5.526], [1.044, 3.662, 12.427], [2.191, 7.831, 9.796], [7.195, 6.473, 3.67], [5.443, 5.937, 6.8], [1.612, 0.751, 10.455], [12.784, 5.883, 8.751], [5.506, 11.864, 4.588], [1.536, 4.203, 0.973], [0.45, 10.892, 4.14], [1.758, 7.551, 13.777], [1.666, 11.205, 11.74], [10.278, 7.561, 11.423], [9.815, 6.898, 7.629], [5.374, 3.549, 6.108], [7.657, 12.304, 3.47]], "Se": [[3.374, 1.952, 0.566], [12.532, 11.241, 2.716], [0.364, 10.728, 13.656], [11.447, 5.142, 12.007], [3.254, 9.517, 11.268], [2.871, 10.936, 6.93], [2.134, 9.539, 3.159], [5.895, 11.387, 13.465], [12.201, 3.406, 1.307], [5.513, 4.89, 3.09], [0.441, 11.772, 9.634], [6.422, 7.694, 13.138], [7.696, 3.493, 5.573], [0.701, 5.842, 7.323], [10.54, 2.445, 4.464], [10.164, 0.37, 1.387], [0.072, 1.38, 12.46], [8.935, 6.097, 2.048], [3.036, 13.131, 12.123], [6.712, 1.853, 2.366], [5.306, 2.276, 8.229], [10.617, 11.385, 8.428], [8.558, 10.034, 10.958], [7.275, 4.12, 13.47], [9.404, 9.895, 0.665], [13.393, 2.389, 9.093], [3.656, 7.127, 5.857], [10.873, 4.691, 8.074], [9.079, 12.979, 5.168], [0.131, 0.866, 2.963], [0.14, 6.424, 1.259], [5.628, 13.372, 6.547], [6.114, 0.978, 11.898], [8.492, 6.63, 9.852], [9.761, 9.038, 4.37], [5.359, 11.744, 9.836], [0.428, 7.483, 11.631]], "Te": [[3.588, 5.717, 0.038], [7.209, 9.467, 7.122], [9.48, 1.307, 7.941], [3.233, 2.899, 11.122], [5.022, 5.74, 9.398], [1.951, 4.47, 3.894], [12.708, 13.569, 6.468], [11.343, 11.869, 12.356], [3.68, 12.727, 2.914], [6.027, 8.715, 2.918], [10.125, 1.741, 11.898], [2.199, 1.104, 6.249], [11.709, 6.067, 4.681], [13.262, 9.58, 6.217], [11.992, 8.312, 9.227]]}}, "structure_relaxed_by_dft": {"cubic_cell_side_angstrom": 13.943, "positions_angstrom": {"Ge": [[3.379, 3.747, 8.566], [9.673, 2.926, 2.301], [11.085, 13.884, 4.055], [6.853, 11.985, 8.108], [10.961, 7.851, 2.572], [3.683, 6.491, 3.221], [12.749, 3.617, 3.721], [7.666, 2.909, 11.508], [7.889, 5.991, 6.027], [8.397, 6.401, 13.328], [8.335, 10.125, 2.847], [3.691, 12.876, 8.354], [11.464, 1.126, 9.674], [7.813, 13.864, 1.58], [0.805, 13.319, 4.657], [7.252, 13.319, 13.172], [6.703, 8.59, 9.869], [13.526, 2.199, 6.514], [2.535, 9.775, 0.558], [4.395, 1.12, 2.611], [7.379, 3.87, 9.059], [9.162, 13.109, 11.59], [13.195, 13.144, 1.138], [1.701, 0.005, 0.073], [13.534, 5.116, 10.948], [1.191, 9.586, 8.168], [0.229, 7.006, 5.158], [12.027, 12.505, 9.993], [3.748, 2.509, 4.599], [11.684, 5.83, 0.484], [8.905, 12.982, 9.028], [7.437, 9.805, 13.098], [4.9, 9.49, 5.654], [0.968, 3.631, 12.479], [2.211, 7.693, 9.814], [7.246, 6.543, 3.659], [5.435, 5.853, 6.752], [1.611, 0.758, 10.401], [12.741, 5.868, 8.731], [5.508, 11.799, 4.623], [1.507, 4.0, 1.093], [0.417, 10.861, 4.068], [1.768, 7.394, 13.798], [1.629, 11.127, 11.604], [10.303, 7.609, 11.402], [9.853, 7.018, 7.496], [5.492, 3.444, 6.143], [7.629, 12.363, 3.501]], "Se": [[3.352, 1.831, 0.551], [12.555, 11.198, 2.56], [0.321, 10.626, 13.503], [11.337, 5.174, 11.945], [3.275, 9.492, 11.145], [2.889, 10.859, 6.976], [2.036, 9.465, 3.064], [5.786, 11.447, 13.518], [11.939, 3.467, 1.241], [5.566, 4.923, 3.199], [0.441, 11.731, 9.498], [6.291, 7.743, 13.192], [7.838, 3.564, 5.664], [0.67, 5.828, 7.312], [10.741, 2.433, 4.608], [10.096, 0.563, 1.433], [0.066, 1.274, 12.434], [8.955, 6.259, 1.981], [3.009, 13.061, 12.02], [6.663, 1.845, 2.399], [5.42, 2.227, 8.325], [10.582, 11.39, 8.417], [8.434, 10.107, 10.97], [7.491, 4.114, 13.572], [9.326, 9.987, 0.631], [13.373, 2.431, 9.071], [3.602, 7.079, 5.941], [10.795, 4.755, 7.994], [8.93, 13.246, 5.223], [0.12, 0.825, 2.864], [0.105, 6.362, 1.29], [5.602, 13.381, 6.55], [6.138, 1.06, 11.912], [8.49, 6.729, 9.786], [9.853, 9.197, 4.364], [5.378, 11.871, 9.879], [0.452, 7.386, 11.641]], "Te": [[3.555, 5.517, 0.098], [7.328, 9.578, 7.165], [9.444, 1.356, 7.997], [3.178, 2.925, 11.139], [5.128, 5.708, 9.401], [2.099, 4.412, 3.958], [12.786, 13.519, 6.457], [11.271, 11.755, 12.369], [3.7, 12.589, 2.877], [6.001, 8.788, 2.993], [10.127, 1.68, 11.978], [2.242, 1.039, 6.217], [11.618, 6.103, 4.627], [13.244, 9.548, 6.198], [12.086, 8.318, 9.249]]}}, "run_times": ["melt and quench on a learned NEP in LAMMPS, and an anneal on PET-MAD-S 1.6, 6 runs (100 atoms): 963 to 1,254 s each on 4 vCPUs (AMD EPYC).", "r²SCAN+rVV10 relaxation in VASP, 6 runs (100 atoms): 682 to 2,492 s each on 16 vCPUs (AMD EPYC).", "r²SCAN response to a field in VASP, 4 runs (100 atoms): 2,269 to 3,755 s each on 16 vCPUs (AMD EPYC).", "r²SCAN+rVV10 force constants in VASP, 4 runs (100 atoms): 460 to 998 s each on 16 vCPUs (AMD EPYC).", "r²SCAN+rVV10 elastic constants in VASP, with no result: 851 s on 16 vCPUs (AMD EPYC).", "HSE06 levels in VASP, 4 runs (100 atoms): 169 to 272 s each on 16 vCPUs (AMD EPYC).", "r²SCAN optical spectrum in VASP, 4 runs (100 atoms): 504 to 680 s each on 16 vCPUs (AMD EPYC).", "r²SCAN+rVV10 elastic constants in VASP, 5 runs (100 atoms): 723 to 1,589 s each on 16 vCPUs (AMD EPYC)."]}